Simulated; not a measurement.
{"formula": "SrCaO2", "space_group": "I4_1/amd", "property": "point defect", "of": {"defect": "Cl on O's site"}, "method": {"name": "HSE06 supercell at one k-point, with the atoms held where r²SCAN left them after a search in PBEsol, and corrected for its size", "program": "VASP 6.6.1, with our DFT code for the band gap and the permittivities, and pydefect 0.10.1 for the correction"}, "notes": ["Charges from +1 to −1 were calculated, in a supercell of 64 atoms whose images lie 10.0 Å apart. There, at one mean-value k-point, away from Γ, VASP relaxed ten defect structures with PBEsol, and then, with r²SCAN, the best at each charge that the defect held. A relaxation stops, often at its first step in the second functional, once it is predicted to gain under 4 meV more in the first or 8 meV in the second, and that gain is counted. One that runs out of steps may have up to 50 meV left. The size correction (after Kumagai and Oba) uses a static permittivity of 16 to 22 by axis.", "Only the nearest neighbours are listed, so longer bonds may be left out.", "The remaining notes are on the crystal's structure and ground state.", "The gap in r²SCAN is typically 20 to 30% too narrow, by our tests."], "caution": "Some of these results are doubtful; see the notes after them.", "structure": {"origin_choice": 2, "cell": {"a": 5, "c": 9.926}, "sites": [["Sr", "4a", 0, 0.75, 0.125], ["Ca", "4b", 0, 0.25, 0.375], ["O", "8e", 0, 0.25, 0.1351]], "relaxed_in": "r²SCAN", "starting_structure": "a calculated one from the Alexandria database"}, "values": {"host_band_gap_eV": 5.02, "stable_charges": [1, 0], "further_charges_may_be_stable": true, "transition_levels": [{"charges": "+1/0", "above_valence_band_eV": 5.0, "below_conduction_band_eV": 0.02, "kind": "shallow donor"}]}, "ground_state": {"method": "r²SCAN", "program": "our DFT code", "energy_above_hull_meV_per_atom": 35, "magnetic_order": "none"}, "notes_on_the_results": {"notes": ["VASP then ran HSE06 on two of the defect's structures and on the perfect cell, with the atoms held. Those are the states that were stable in r²SCAN or might become so, and the hybrid hasn't tested any other charge. The valence-band top is the perfect cell's highest level, moved by r²SCAN's step from its k-point to the true top, and the gap of 5.0 eV is HSE06's by our DFT code.", "As the Fermi level rises through the gap, the defect's charge goes from +1 to 0. (+1/0) is shallow: no deeper state of its electron was found, and a hydrogen-like model with a calculated band mass of 0.54 free-electron masses binds it by roughly 0.019 eV. No negative state was found to be stable in the gap.", "Counting from the valence-band top, the study from r²SCAN's energies, in the same gap, has (+1/0) shallow, about 0.019 eV from the conduction-band bottom by a hydrogen-like model.", "At a charge of +1, it has 3 Ca at 2.63 to 2.70 Å and 3 Sr at 2.70 to 2.79 Å, where O had 3 Ca at 2.38 to 2.50 Å and 3 Sr at 2.50 to 2.58 Å.", "In HSE06 some of the charge is in a band at a charge of 0, so that state is left out.", "At a charge of −1 the extra electrons spread widely from each of the search's usual starting structures that settled in PBEsol, whose conduction band lies too low. So four distorted starting structures were relaxed again at a k-point where that band lies 0.76 eV higher. None gave a settled structure with those electrons localised in the gap. A DX centre isn't ruled out.", "These further numbers aren't settled. A state at a charge of 0 isn't counted, since some of the charge is in a band. If it is counted, then by HSE06's own states, at +1 and 0, (+1/0) lies 0.13 eV inside the conduction band. The energy of so spread an electron depends on the cell. At its one k-point, the perfect crystal's lowest empty level lies 0.45 eV above the conduction-band bottom, and the electron gains up to 0.13 eV by exchange with itself.", "A shallow level's depth isn't the hybrid's own, since the model takes its mass and permittivity from the study in r²SCAN. HSE06 often makes so wide a gap too narrow, by a few tenths of an eV or, in the widest, by over 2 eV, so levels may lie further from one edge or both than is given, and one just inside the true gap may be missed.", "The remaining notes are on the crystal's structure and ground state.", "Another structure of this formula, one from Alexandria in space group R-3m, lies 6 meV per atom below the crystal."], "on_the_method": {"known_error": "Twenty donors' levels were 0.13 eV from measured ones on average, but the eight deeper than 0.1 eV were 0.3 off and the worst 1.2."}}, "run_times": {"this_property": ["Our DFT code, r²SCAN single point (8 atoms, 75 k-points): 4 s on 4 vCPUs (AMD EPYC).", "Our DFT code, HSE06 single point with band energies (8 atoms, 75 k-points, bands at 1 k-point): 17 s on 16 vCPUs (AMD EPYC).", "Our DFT code, r²SCAN single point with band energies (8 atoms, 147 k-points, bands at 4 k-points): 5 s on 4 vCPUs (AMD EPYC).", "Our DFT code, r²SCAN DFPT Γ-point phonons, permittivity and Born charges with their ground state (8 atoms, 75 k-points, further k-points of its own for the field's response): 26 s on 4 vCPUs (AMD EPYC).", "pydefect, finite-size charge corrections, 10 runs: 2 to 3 s each on 4 vCPUs (AMD EPYC), summing to 21 s.", "Its runs, timed or not, include those on the perfect crystal, and the semilocal search for the defect's structures."]}}